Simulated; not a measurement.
{"formula": "CuC2O4·3H2O", "space_group": "Pcca", "property": "magnetic ordering temperature, exchange couplings and magnons", "method": {"name": "r²SCAN+U+rVV10 (U = 3 eV on Cu) fit to collinear orders' energies, with a classical Monte Carlo", "program": "The DFT code and UppASD 6.0.2", "known_error": "Our tests had too few crystals with such spins to give its error."}, "notes": ["These values belong to the calculated collinear order, which may well not be the real one, and another order would have others.", "The couplings are from the energies of collinear orders, with the relaxed crystal held. 14 runs were made, in cells of up to 128 atoms. The k-meshes have 8 to 16 points.", "Without a U, this fit gave KCuF₃ five times its measured temperature, so with spins on Cu its temperatures may be far too high.", "The Curie–Weiss temperature is much rougher than an ordering temperature, and can have the wrong sign where couplings compete.", "A coupling's neighbours are the number of such pairs that an atom of its first site has, on average.", "With the same couplings, quantum spins S would have mean-field and Curie–Weiss temperatures (S + 1)/S times as large as these classical ones.", "With a U the couplings and magnons may still be too strong. Classical spins order too low, which can hide that in the temperature.", "The remaining notes are on the crystal's structure and ground state.", "In our tests on ten oxides and oxychlorides of divalent Cu, the gap in r²SCAN with a U missed measured ones by 0.4 eV on average, and was from 1.0 too narrow to 0.4 too wide.", "r²SCAN+U+rVV10 can choose the wrong magnetic order, or give one to a crystal that really has none."], "caution": "Some of these results are doubtful; see the notes after them.", "structure": {"cell": {"a": 9.482, "b": 6.522, "c": 9.855}, "sites": [["Cu", "4d", 0.25, 0, 0.1479], ["H", "8f", 0.0208, 0.4294, 0.1753], ["H", "8f", 0.118, 0.2977, 0.7747], ["H", "8f", 0.2622, 0.1989, 0.3699], ["C", "8f", 0.0238, 0.1068, 0.475], ["O", "4c", 0, 0.5257, 0.25], ["O", "8f", 0.0594, 0.2042, 0.0977], ["O", "8f", 0.1449, 0.1684, 0.5119], ["O", "8f", 0.1722, 0.1706, 0.7955]], "relaxed_in": "r²SCAN+U+rVV10 (U = 3 eV on Cu)", "starting_structure": "a measured one from the Crystallography Open Database"}, "values": {"curie_temperature_K": 0.52, "mean_field_temperature_K": 3.9, "curie_weiss_temperature_K": 3.9, "model_keeps_the_order": true, "magnon_bandwidth_meV": 4.0, "mean_spins_with_what_they_induce_μB": {"Cu": 1.0}, "chief_couplings": [{"pair": "Cu–Cu", "distance_Å": 4.93, "neighbours": 2, "J_meV": 0.01}, {"pair": "Cu–Cu", "distance_Å": 5.15, "neighbours": 2, "J_meV": 0.0}, {"pair": "Cu–Cu", "distance_Å": 5.57, "neighbours": 2, "J_meV": 0.49}]}, "ground_state": {"method": "r²SCAN+U+rVV10", "program": "dft", "energy_above_hull_meV_per_atom": 49, "magnetic_order": "ferromagnetic", "kind_of_order_is_decided_in_this_method": false}, "notes_on_the_results": {"notes": ["They are fitted to E = −Σ J e·e over pairs of unit vectors, so a positive J favours parallel spins. There are 7 couplings, out to 8.4 Å, which take in those of longer bonds. Of the couplings, 4 are too small to tell from none, and taken as none. The fit misses the energies by 0.00 meV per spin, where those energies span 0.99 meV per spin.", "All of one atom's couplings add up to: Cu +1.00 meV.", "In the model this order is stable against every small turn, so no spiral, canting or other order lies lower.", "In one direction its order has next to no stiffness, since its layers or chains are hardly coupled or since couplings cancel, and a lone layer or chain of such spins never quite orders. So the Monte Carlo's figure is only an estimate: the temperature at which the order spreads across the finite sample that was simulated, or across one of its layers. Whether and where the real crystal orders would depend on its anisotropy and on quantum fluctuations, which are left out.", "The magnons are from linear spin-wave theory without anisotropy, and some spins twist almost freely, at least in one direction, so no stiffness is given for the long waves.", "The remaining notes are on the crystal's structure and ground state.", "Its volume ends 10% smaller and its cell's c ends 6% shorter than in the measured structure from which it began. The calculation leaves out thermal and zero-point expansion.", "The lowest calculated mixture of competing phases rests on the fitted energy of Cu, with which that metal's compounds are usually off by 0.1 eV for each of its atoms, and seldom by over 0.3. Alloys and other metal-rich compounds of Cu are left out in r²SCAN+U+rVV10, and one of them might lower the mixture.", "The magnetic order is undecided, since the lowest states are too close to rank with confidence."]}, "run_times": {"this_property": ["r²SCAN+U+rVV10 single point, 14 runs (spin-polarised): from 21 s (64 atoms, 16 k-points) to 59 s (128 atoms, 8 k-points) on 16 vCPUs (AMD EPYC), summing to 7.2 min.", "UppASD, classical Heisenberg Monte Carlo temperature scan with the model's ground state and spin waves (4 spins and 12 couplings per cell, supercells of some thousands of spins): 29 s on 16 vCPUs (AMD EPYC).", "Together these used 2.0 vCPU-hours."]}}